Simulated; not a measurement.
{"material": "C2/m Hf₂Te(001) on Fm-3m CoSi₂(111)", "family": "joints between two conductors", "design": {"substrate": "CoSi2", "film": "Hf2Te", "fit": 1}, "method": "One abrupt interface between two stoichiometric slabs in vacuum, at 0 K, with the film strained to the substrate. Indices are on the axes of each space group's standard setting. Each crystal was relaxed beforehand in r²SCAN+rVV10 in VASP. The learned potential PET-MAD ranked its faces and endings, and with D3 chose the arrangement, and but for magnetic metals and some other magnets set the film's thinning and inner displacements and each slab's far face, which DFT holds as they are. r²SCAN+rVV10 in our DFT code (PAW, 480 eV, dipole correction) relaxed up to 6 Å on each side of the interface, and the same atoms of each slab alone, for up to three pairs of endings. The values are those of the pair with the highest work of separation less the cost of its two cuts, which is the potential's less what the bare slabs gain in DFT.", "check_against_measurements": {"summary": "The works were compared with published values for 30 pairs. The 6 pairs of solid elements, whose values rest on estimated surface energies, were 0.27 J/m² off (root mean square), but the 24 of a metal on a carbide, nitride or boride, mostly measured as liquid drops and then raised by 28% (the median by which the solid metals' calculated surface energies exceed their liquids' measured surface tensions), were 1.3 J/m² too high on average, and their differences hardly beat predicting none (1.15 against 1.26 J/m²). The work functions of 41 faces, nearly all of elements, were 0.31 eV off, and 0.11 eV too low on average. Works between other compounds, and the distance, are unchecked. About a fifth of the library was added after this comparison: most of its magnets, ordered alloys and semimetals, every crystal of over 24 atoms, and those with Pr, Nd or a noble gas.", "properties": {"work of separation": {"bar": "missed, with an error in a change of 1.18 J/m², against a bar of 0.45 and 1.44 for predicting no change", "least_change_taken_as_resolved": "1.45 J/m²"}, "contact potential": {"bar": "missed, with an error in a change of 0.41 eV, against a bar of 0.30 and 0.82 for predicting no change", "least_change_taken_as_resolved": "0.45 eV"}}}, "warnings": ["Nothing tests how far the two crystals would react in time, or whether this interface could be grown. Other faces, endings or oxygen contents can give very different values."], "substrate": {"formula": "CoSi2", "space_group": "Fm-3m", "lattice_lengths_A": [5.308, 5.308, 5.308], "face": "(111)", "cells_in_the_ending": 1, "outer_planes_before_relaxing": "Si, Co at 0.8 Å, Si at 1.5 Å", "on_the_relaxed_bare_face": "each element's outermost atom lies at a depth of 0.0 Å for Si and 0.6 Å for Co", "bare_work_function_eV": 5.23}, "film": {"formula": "Hf2Te", "space_group": "C2/m", "lattice_lengths_A": [15.157, 3.735, 10.036], "face": "(001)", "cells_in_the_ending": 1, "outer_planes_before_relaxing": "HfTe, Te at 0.7 Å, Hf at 2.2 Å, Hf at 2.6 Å", "on_the_relaxed_bare_face": "each element's outermost atom lies at a depth of 0.0 Å for Te and 0.3 Å for Hf", "note": "The lattice lengths are the unstrained crystal's, and the bare levels the strained film's.", "bare_work_function_eV": 3.44}, "fit": "3 cells of Hf₂Te(001) on 7 of CoSi₂(111), with [010] along [10-1], in 85.4 Å² and 156 atoms; the film is strained by +0.5% and +0.1% in the plane and −0.4% along its normal", "values": {"work_of_separation_J_per_m2": 1.62, "shortest_distance_across_A": 2.62, "contact_potential_eV": -1.79}, "standard_errors": {}, "definitions": {"work_of_separation_J_per_m2": "The energy to part the interface into two relaxed slabs, with the film still strained.", "shortest_distance_across_A": "The shortest distance between an atom of the substrate and one of the film.", "contact_potential_eV": "The film's work function less the substrate's, on the bare faces that join."}, "search": ["the learned potential PET-MAD, with D3's dispersion, relaxed 32 placings, and has a work of separation of 1.56 J/m² for this one", "CoSi₂ ends, before relaxing and in one cell of its face, in Si, Co at 0.8 Å, Si at 1.5 Å", "Hf₂Te ends, before relaxing and in one cell of its face, in HfTe, Te at 0.7 Å, Hf at 2.2 Å, Hf at 2.6 Å"], "other_endings": [], "bonding": "shortest distance across 2.62 Å (Hf–Si, the film's atom first); contacts within 1.17 times their covalent radii and 0.7 Å of both atoms' shortest: Hf–Si 9.4 per nm² at 2.62–3.16 Å, Hf–Co 4.7 per nm² at 2.65–3.17 Å, Te–Si 2.3 per nm² at 2.77–2.87 Å", "structure": {"cell_A": [[3.753, 0.0, 0.0], [-1.877, 22.753, 0.0], [0.0, 0.0, 44.8]], "symbols": "Si Co Si Si Co Si Si Co Si Si Co Si Si Co Si Si Co Si Si Co Si Si Co Si Si Co Si Si Co Si Si Co Si Si Co Si Si Co Si Si Co Si Si Co Si Si Co Si Si Co Si Si Co Si Si Co Si Si Co Si Si Co Si Si Co Si Si Co Si Si Co Si Si Co Si Si Co Si Si Co Si Si Co Si Hf Te Te Hf Hf Hf Hf Hf Hf Te Te Hf Hf Te Te Hf Hf Hf Hf Hf Hf Te Te Hf Hf Te Te Hf Hf Hf Hf Hf Hf Te Te Hf Hf Te Te Hf Hf Hf Hf Hf Hf Te Te Hf Hf Te Te Hf Hf Hf Hf Hf Hf Te Te Hf Hf Te Te Hf Hf Hf Hf Hf Hf Te Te Hf", "substrate_atoms": 84, "positions_from_the_learned_potential_A": [[-0.01, 2.17, 7.25], [1.87, 22.75, 7.87], [1.87, 1.08, 8.64], [3.75, 0.0, 10.17], [1.87, 1.08, 10.94], [-0.0, 2.17, 11.71], [1.88, 1.08, 13.23], [-0.0, 2.17, 14.01], [1.88, 22.75, 14.73], [-0.0, 2.2, 16.27], [1.88, 22.74, 16.98], [1.88, 1.09, 17.6], [1.87, 5.42, 7.25], [1.87, 3.25, 7.87], [-0.0, 4.33, 8.64], [1.87, 3.25, 10.17], [-0.01, 4.33, 10.94], [1.87, 5.42, 11.71], [-0.0, 4.33, 13.22], [1.87, 5.4, 13.98], [1.88, 3.24, 14.78], [1.88, 5.36, 16.26], [1.88, 3.25, 17.16], [-0.0, 4.33, 17.81], [-0.01, 8.67, 7.25], [-0.0, 6.5, 7.87], [1.87, 7.58, 8.64], [-0.0, 6.5, 10.17], [1.87, 7.58, 10.94], [-0.0, 8.67, 11.71], [1.87, 7.58, 13.24], [-0.0, 8.67, 14.03], [-0.0, 6.48, 14.73], [-0.0, 8.65, 16.3], [-0.0, 6.46, 16.98], [1.87, 7.48, 17.58], [1.87, 11.92, 7.25], [1.87, 9.75, 7.87], [-0.0, 10.83, 8.64], [1.87, 9.75, 10.17], [-0.01, 10.84, 10.94], [1.87, 11.92, 11.71], [-0.0, 10.83, 13.23], [1.87, 11.91, 14.01], [1.87, 9.75, 14.78], [1.87, 11.95, 16.26], [1.87, 9.75, 17.11], [-0.0, 10.89, 17.55], [-0.01, 15.17, 7.25], [-0.0, 13.0, 7.87], [1.87, 14.08, 8.64], [-0.0, 13.0, 10.17], [1.87, 14.09, 10.94], [-0.0, 15.17, 11.71], [1.88, 14.08, 13.23], [-0.0, 15.18, 13.98], [-0.0, 13.01, 14.73], [-0.0, 15.19, 16.24], [-0.0, 13.05, 17.03], [1.87, 14.14, 17.62], [1.87, 18.42, 7.25], [1.87, 16.25, 7.87], [-0.0, 17.34, 8.64], [1.87, 16.25, 10.17], [-0.01, 17.34, 10.94], [1.87, 18.42, 11.71], [-0.0, 17.35, 13.23], [1.87, 18.44, 14.01], [1.87, 16.26, 14.73], [1.88, 18.47, 16.24], [1.87, 16.31, 17.01], [-0.0, 17.28, 17.61], [-0.01, 21.67, 7.25], [-0.0, 19.5, 7.87], [1.87, 20.59, 8.64], [-0.0, 19.5, 10.17], [1.87, 20.59, 10.94], [-0.0, 21.67, 11.71], [1.88, 20.6, 13.23], [-0.0, 21.66, 14.01], [-0.0, 19.51, 14.78], [0.0, 21.62, 16.29], [0.0, 19.45, 17.14], [1.88, 20.64, 17.71], [1.88, 10.02, 37.17], [0.0, 12.14, 37.55], [0.0, 7.86, 36.91], [1.88, 12.87, 35.34], [0.0, 10.38, 34.92], [1.88, 7.93, 34.59], [0.0, 12.98, 32.99], [1.88, 10.53, 32.63], [0.0, 7.98, 32.24], [1.88, 13.0, 30.72], [1.88, 8.73, 30.12], [0.0, 10.91, 30.07], [1.88, 9.9, 27.5], [0.0, 12.08, 27.44], [0.0, 7.81, 26.85], [1.88, 12.83, 25.33], [0.0, 10.29, 24.93], [1.88, 7.84, 24.59], [0.0, 12.87, 22.98], [1.88, 10.42, 22.64], [0.0, 7.89, 22.28], [1.88, 12.94, 20.69], [1.88, 8.59, 20.17], [0.0, 10.81, 20.14], [0.0, 2.43, 37.17], [1.88, 4.55, 37.55], [1.88, 0.27, 36.91], [0.0, 5.28, 35.34], [1.88, 2.8, 34.92], [0.0, 0.34, 34.59], [1.88, 5.4, 32.99], [0.0, 2.94, 32.63], [1.88, 0.39, 32.24], [0.0, 5.42, 30.72], [0.0, 1.14, 30.12], [1.88, 3.32, 30.07], [0.0, 2.32, 27.5], [1.88, 4.5, 27.44], [1.88, 0.22, 26.85], [0.0, 5.25, 25.33], [1.88, 2.7, 24.93], [0.0, 0.25, 24.59], [1.88, 5.25, 22.99], [0.0, 2.81, 22.6], [1.88, 0.31, 22.24], [0.0, 5.31, 20.74], [-0.0, 1.06, 20.12], [1.88, 3.23, 19.82], [0.0, 17.6, 37.17], [1.88, 19.72, 37.55], [1.88, 15.44, 36.91], [0.0, 20.45, 35.34], [1.88, 17.97, 34.92], [0.0, 15.51, 34.59], [1.88, 20.57, 32.99], [0.0, 18.11, 32.63], [1.88, 15.56, 32.24], [0.0, 20.59, 30.72], [0.0, 16.31, 30.12], [1.88, 18.49, 30.07], [0.0, 17.49, 27.5], [1.88, 19.67, 27.44], [1.88, 15.39, 26.85], [0.0, 20.41, 25.33], [1.88, 17.87, 24.93], [0.0, 15.42, 24.59], [1.88, 20.42, 23.0], [0.0, 18.0, 22.62], [1.88, 15.52, 22.3], [-0.0, 20.39, 20.72], [0.0, 16.28, 20.23], [1.87, 18.51, 19.3]], "relaxed_positions_A": [[-0.01, 2.17, 7.25], [1.87, 22.75, 7.87], [1.87, 1.08, 8.64], [3.75, 0.0, 10.17], [1.87, 1.08, 10.94], [-0.0, 2.17, 11.71], [1.87, 1.11, 13.25], [-0.0, 2.2, 14.01], [1.87, 22.79, 14.76], [0.0, 2.22, 16.28], [1.88, 22.78, 17.04], [1.88, 1.14, 17.65], [1.87, 5.42, 7.25], [1.87, 3.25, 7.87], [-0.0, 4.33, 8.64], [1.87, 3.25, 10.17], [-0.01, 4.33, 10.94], [1.87, 5.42, 11.71], [-0.0, 4.35, 13.24], [1.88, 5.43, 13.99], [1.87, 3.27, 14.77], [1.88, 5.42, 16.26], [1.88, 3.3, 17.15], [-0.0, 4.36, 17.79], [-0.01, 8.67, 7.25], [-0.0, 6.5, 7.87], [1.87, 7.58, 8.64], [-0.0, 6.5, 10.17], [1.87, 7.58, 10.94], [-0.0, 8.67, 11.71], [1.88, 7.61, 13.26], [-0.0, 8.71, 14.03], [-0.0, 6.52, 14.73], [0.0, 8.7, 16.32], [0.0, 6.51, 17.01], [1.88, 7.55, 17.64], [1.87, 11.92, 7.25], [1.87, 9.75, 7.87], [-0.0, 10.83, 8.64], [1.87, 9.75, 10.17], [-0.01, 10.84, 10.94], [1.87, 11.92, 11.71], [-0.0, 10.86, 13.25], [1.87, 11.96, 14.0], [1.88, 9.79, 14.78], [1.88, 12.01, 16.27], [1.88, 9.81, 17.12], [0.0, 10.96, 17.56], [-0.01, 15.17, 7.25], [-0.0, 13.0, 7.87], [1.87, 14.08, 8.64], [-0.0, 13.0, 10.17], [1.87, 14.09, 10.94], [-0.0, 15.17, 11.71], [1.87, 14.13, 13.24], [-0.0, 15.23, 13.99], [-0.0, 13.06, 14.73], [0.0, 15.25, 16.25], [0.0, 13.12, 17.03], [1.88, 14.19, 17.63], [1.87, 18.42, 7.25], [1.87, 16.25, 7.87], [-0.0, 17.34, 8.64], [1.87, 16.25, 10.17], [-0.01, 17.34, 10.94], [1.87, 18.42, 11.71], [-0.0, 17.4, 13.24], [1.87, 18.48, 13.99], [1.87, 16.31, 14.74], [1.88, 18.51, 16.23], [1.88, 16.36, 17.05], [-0.0, 17.34, 17.64], [-0.01, 21.67, 7.25], [-0.0, 19.5, 7.87], [1.87, 20.59, 8.64], [-0.0, 19.5, 10.17], [1.87, 20.59, 10.94], [-0.0, 21.67, 11.71], [1.87, 20.64, 13.24], [-0.0, 21.7, 14.04], [-0.0, 19.55, 14.78], [0.0, 21.66, 16.33], [-0.0, 19.48, 17.14], [1.88, 20.66, 17.77], [1.87, 10.09, 37.27], [0.0, 12.21, 37.65], [-0.0, 7.93, 37.01], [1.88, 12.95, 35.43], [-0.0, 10.46, 35.02], [1.88, 8.0, 34.68], [0.0, 13.06, 33.08], [1.88, 10.6, 32.73], [-0.0, 8.05, 32.34], [1.88, 13.08, 30.82], [1.88, 8.8, 30.22], [-0.0, 10.98, 30.17], [1.88, 9.98, 27.59], [0.0, 12.16, 27.54], [-0.0, 7.88, 26.95], [1.88, 12.91, 25.42], [-0.0, 10.36, 25.03], [1.88, 7.91, 24.68], [-0.0, 12.85, 23.07], [1.88, 10.4, 22.69], [-0.0, 7.89, 22.36], [1.88, 12.9, 20.78], [1.88, 8.54, 20.22], [-0.0, 10.78, 20.17], [-0.0, 2.51, 37.27], [1.88, 4.63, 37.65], [1.87, 0.35, 37.01], [0.0, 5.36, 35.43], [1.88, 2.87, 35.02], [-0.0, 0.42, 34.68], [1.88, 5.47, 33.08], [0.0, 3.02, 32.73], [1.88, 0.47, 32.34], [-0.0, 5.49, 30.82], [-0.0, 1.22, 30.22], [1.87, 3.4, 30.17], [0.0, 2.39, 27.59], [1.88, 4.57, 27.54], [1.88, 0.3, 26.95], [-0.0, 5.32, 25.42], [1.88, 2.78, 25.03], [-0.0, 0.33, 24.68], [1.88, 5.25, 23.11], [-0.0, 2.78, 22.72], [1.88, 0.32, 22.33], [-0.0, 5.25, 20.87], [-0.0, 1.08, 20.2], [1.88, 3.27, 19.8], [-0.0, 17.68, 37.27], [1.88, 19.8, 37.65], [1.87, 15.52, 37.01], [0.0, 20.53, 35.43], [1.88, 18.04, 35.02], [-0.0, 15.59, 34.68], [1.88, 20.64, 33.08], [0.0, 18.19, 32.73], [1.88, 15.64, 32.34], [-0.0, 20.66, 30.82], [-0.0, 16.39, 30.22], [1.87, 18.57, 30.17], [0.0, 17.56, 27.59], [1.88, 19.74, 27.54], [1.88, 15.47, 26.95], [-0.0, 20.49, 25.42], [1.88, 17.95, 25.03], [-0.0, 15.5, 24.68], [1.88, 20.4, 23.06], [-0.0, 17.96, 22.73], [1.88, 15.54, 22.37], [0.0, 20.37, 20.8], [0.0, 16.27, 20.29], [1.88, 18.5, 19.39]], "largest_force_eV_per_A": 0.036}, "run_times": ["structure search with the learned potential PET-MAD and D3 (156 atoms): 234 s on 16 vCPUs (AMD EPYC).", "r²SCAN+rVV10 relaxation of a slab in our DFT code, 3 runs (72 to 156 atoms): 190 to 1,132 s each on 16 vCPUs (AMD EPYC, Intel Xeon).", "r²SCAN+rVV10 single point of a slab in our DFT code (156 atoms): 425 s on 60 vCPUs (Intel Xeon).", "r²SCAN+rVV10 single point of a slab in our DFT code, 2 runs (72 to 84 atoms): 120 to 436 s each on 16 vCPUs (Intel Xeon)."]}